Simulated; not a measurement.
{"formula": "(H3O)K(HSO4)2", "space_group": "P2_1/c", "property": "Bader charges", "method": {"name": "r²SCAN, with Bader's analysis of the density", "program": "our DFT code", "known_error": "In our tests on over 100 crystals, our DFT code's and VASP's mean charges of an element differed by 0.01 e in the median, and by about 0.3 e at most, in perchlorates, where our DFT code's match a calculation with all the electrons."}, "notes": ["Sites are numbered by element in the order of the structure's list, and are given only where an element's atoms differ by 0.05 e or more.", "A Bader charge is not an oxidation state: in a salt it's usually smaller, and in an alloy it also counts how the atoms share the space.", "Our own script averages the atoms' charges, and gives any maximum of the density on a bond between two like atoms of a non-metal or metalloid to those atoms.", "The remaining notes are on the crystal's structure and ground state.", "The gap in r²SCAN is typically 20 to 30% too narrow, by our tests."], "values": {"mean_charges_e": {"K": 0.91, "H": 0.68, "S": 4.06, "O": -1.38}, "charges_of_unlike_sites_e": {"O1": -1.42, "O2": -1.42, "O3": -1.41, "O4": -1.33, "O5": -1.42, "O6": -1.33, "O7": -1.26, "O8": -1.41, "O9": -1.41}, "mean_basin_volumes_Å3": {"K": 19.3, "H": 1.4, "S": 3.7, "O": 18.0}}, "structure": {"cell": {"a": 7.213, "b": 13.502, "c": 8.48, "beta": 105.89}, "sites": [["K", "4e", 0.0942, 0.0291, 0.2756], ["H", "4e", 0.1633, 0.7271, 0.9678], ["H", "4e", 0.2998, 0.2234, 0.5498], ["H", "4e", 0.3751, 0.5707, 0.485], ["H", "4e", 0.4426, 0.2073, 0.2017], ["H", "4e", 0.4524, 0.1692, 0.715], ["S", "4e", 0.0155, 0.7027, 0.622], ["S", "4e", 0.4011, 0.5263, 0.2461], ["O", "4e", 0.0537, 0.1187, 0.9839], ["O", "4e", 0.0848, 0.6746, 0.7939], ["O", "4e", 0.1282, 0.2167, 0.405], ["O", "4e", 0.1993, 0.746, 0.5824], ["O", "4e", 0.2488, 0.5057, 0.1003], ["O", "4e", 0.2951, 0.5716, 0.3681], ["O", "4e", 0.4287, 0.2279, 0.6405], ["O", "4e", 0.4564, 0.0986, 0.274], ["O", "4e", 0.5013, 0.5654, 0.6763]], "relaxed_in": "r²SCAN", "starting_structure": "a calculated one from the Materials Project"}, "ground_state": {"method": "r²SCAN", "program": "our DFT code", "energy_above_hull_meV_per_atom": 0, "magnetic_order": "none"}, "run_times": {"this_property": ["Our DFT code, r²SCAN single point with Bader charges (68 atoms, 48 k-points): 45 s on 16 vCPUs (AMD EPYC)."]}}